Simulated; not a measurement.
{"formula": "VBO4", "space_group": "I-4", "property": "Seebeck coefficient against doping and temperature", "of": {"carriers": "holes"}, "method": {"name": "Boltzmann equation at a constant relaxation time, on r²SCAN's bands with spin–orbit coupling", "program": "The DFT code and BoltzTraP2 26.3.1", "known_error": "In our only tests with gaps over 1 eV in r²SCAN, on three oxides and TiCoSb, whose gaps reach 2.2 eV, it fell short of all 14 measured coefficients, typically by a third."}, "notes": ["BoltzTraP2 interpolated the bands from 239 k-points that symmetry leaves distinct, and misses further points near the edges by about 1 meV.", "Each mass is that of one parabolic band with as many holes and the same conductivity or Seebeck coefficient.", "The values without an axis are for grains of all orientations side by side.", "While one sign of carrier conducts, the coefficient depends on how the relaxation time changes with energy, and not on its length. The second set of values has scattering in proportion to the density of states, which in doped crystals missed measurements by more, nearly always falling short, and sometimes had the wrong sign.", "Doping only moves the Fermi level in the static crystal's bands, which is crude at 10²¹ per cm³. Phonon drag and polarons are left out, and whether the crystal can be so doped or so heated isn't calculated.", "The remaining notes are on the crystal's structure and ground state.", "In our tests on thirteen oxides of pentavalent V, the gap in r²SCAN was from 13% narrower than the measured one to 30% wider, and more often wider."], "caution": "Some of these results are doubtful; see the notes after them.", "structure": {"cell": {"a": 4.823, "c": 7.226}, "sites": [["V", "2a", 0, 0, 0], ["B", "2c", 0, 0.5, 0.25], ["O", "8g", 0.0997, 0.2727, 0.1342]], "relaxed_in": "r²SCAN", "starting_structure": "a calculated one from the Materials Project"}, "values": {"net_doping_per_cm3": [1e+18, 1e+19, 1e+20, 1e+21], "seebeck_coefficient_microvolt_per_K": {"300 K": [766, 568, 372, 191], "600 K": [854, 656, 457, 262], "900 K": [888, 690, 491, 293]}, "seebeck_coefficient_with_scattering_by_density_of_states_microvolt_per_K": {"300 K": [687, 489, 295, 128], "600 K": [809, 611, 414, 228], "900 K": [866, 668, 470, 276]}, "seebeck_coefficient_by_axis_microvolt_per_K": {"a": {"300 K": [769, 570, 374, 192], "600 K": [854, 656, 458, 262], "900 K": [888, 690, 492, 293]}, "c": {"300 K": [760, 562, 366, 187], "600 K": [852, 653, 455, 261], "900 K": [888, 689, 491, 293]}}, "conductivity_over_relaxation_time_1e18_per_ohm_m_s": {"300 K": [0.0078, 0.078, 0.78, 7.6], "600 K": [0.0072, 0.072, 0.72, 7.1], "900 K": [0.0067, 0.067, 0.67, 6.6]}, "conductivity_over_relaxation_time_by_axis_1e18_per_ohm_m_s": {"a": {"300 K": [0.009, 0.09, 0.9, 8.8], "600 K": [0.0083, 0.083, 0.83, 8.2], "900 K": [0.0077, 0.077, 0.77, 7.7]}, "c": {"300 K": [0.0056, 0.056, 0.55, 5.3], "600 K": [0.005, 0.05, 0.49, 4.9], "900 K": [0.0046, 0.046, 0.46, 4.5]}}, "fermi_level_below_the_valence_band_top_eV": {"300 K": [-0.16, -0.1, -0.04, 0.04], "600 K": [-0.38, -0.26, -0.14, -0.01], "900 K": [-0.62, -0.44, -0.26, -0.08]}, "conductivity_mass_in_electron_masses": {"300 K": [3.6, 3.6, 3.6, 3.7], "600 K": [3.9, 3.9, 3.9, 4.0], "900 K": [4.2, 4.2, 4.2, 4.3]}, "seebeck_mass_in_electron_masses": {"300 K": [8.3, 8.3, 8.4, 8.9], "600 K": [8.1, 8.1, 8.1, 8.1], "900 K": [7.1, 7.1, 7.1, 6.9]}, "highest_power_factor_over_relaxation_time_1e10_W_per_m_K2_s": {"300 K": 28, "600 K": 49, "900 K": 57}, "doping_at_that_power_factor_per_cm3": {"300 K": 1e+21, "600 K": 1e+21, "900 K": 1e+21}, "seebeck_coefficient_at_that_power_factor_microvolt_per_K": {"300 K": 191, "600 K": 262, "900 K": 293}, "gap_of_these_bands_eV": 3.3}, "ground_state": {"method": "r²SCAN", "program": "dft", "energy_above_hull_meV_per_atom": 17, "magnetic_order": "none"}, "notes_on_the_results": {"notes": ["The bands have a gap of 3.30 eV, against a gap of 3.31 eV without spin–orbit coupling.", "Within 0.3 eV of their top, the valence bands have maxima at Γ (one valley, shared by 2 bands).", "The highest power factor is sought among the dopings of 10¹⁷ to 10²¹ per cm³ that give the coefficient the carriers' own sign, and leave the Fermi level within 0.5 eV of the gap. At 300, 600 and 900 K it is still rising at one of those limits.", "The remaining notes are on the crystal's structure and ground state.", "Learned potentials relaxed some other structures of this formula and put them higher, and DFT didn't calculate them, so one may still be lower."]}, "run_times": {"this_property": ["r²SCAN+SOC single point with band energies, 2 runs (6 atoms, 5×5×5 k-mesh): 7 s (bands at 67 k-points) and 18 s (bands at 196 k-points) on 16 vCPUs (Intel Xeon).", "BoltzTraP2, band interpolation and Boltzmann transport (6 atoms, 10 bands, 239 irreducible k-points): 15 s on 4 vCPUs (Intel Xeon).", "BoltzTraP2, band interpolation and search for valleys (6 atoms, 10 bands, 239 irreducible k-points): 7 s on 4 vCPUs (Intel Xeon).", "Together these used 8.1 vCPU-minutes."]}}